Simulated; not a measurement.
{"material": "amorphous SiO₂/largely crystalline HfO₂ with an oxide layer of 75% P and 25% Nd", "family": "dipole layers between amorphous silica and largely crystalline hafnia", "design": {"dopant": "P", "codopant": "Nd", "share": 25}, "added_cations_1e14_per_cm2": {"Nd": 1.81, "P": 5.44}, "method": "Learned potentials made this structure. NEP89 quenched the two films, and PET-MAD relaxed them, and then, with every mass set to 25 u, melted the middle of the stack at 5000 K, held it at 3200 K for 4.5 ps, cooled it to 1400 K in 9 ps and then to 100 K, and relaxed it. r²SCAN in our DFT code at 500 eV (PAW, Γ point, dipole correction) then relaxed it for up to 12 steps, towards 0.12 eV/Å. Atoms tagged 0 stayed where the potentials put them, and those tagged 2 moved as one body. The undoped stacks' and crystalline oxides' values were calculated beforehand in our DFT code, with the same PAW files. A threshold shift is the vacuum step of a blank, which is the same stack with a layer of HfO₂, less this stack's. The learned potential is poor for open 4f shells, so it melted La in place of Nd, and only the DFT relaxation tells the two apart. There Nd is trivalent, with its 4f electrons held in the core, so their levels are left out of the gap. In trials with P alone, no chain of bonds joined the silica to the hafnia in 3 of 16 cells. The shift of such a cell is that of two separate faces with the oxide between them, and not of a bonded gate stack.", "check_against_measurements": "This method missed its check: for six elements, differences between mean shifts were 0.32 V off, where 0.25 was allowed and predicting no change gives 0.44. That supports a large change's direction, and not its size. The other quantities are unchecked. No measured shift was compared for Nd. No measured shift was compared for P.", "limits": "There is no silicon channel, gate metal or fixed charge, and the layer was put at the interface by hand. The potentials have no explicit long-range electrostatics. PET-MAD's energies favour large dipoles more than r²SCAN's do, so it probably exaggerates differences between layers. The slab's free faces can set its gap. The melt's height is fixed by an assumed volume for each oxide, which the added thickness mostly repeats.", "note": "This is one small glass. Its step scatters from glass to glass by 0.6 to 1.2 V, depending on the layer, so only the mean of many is a prediction. A state's shares are as our DFT code divides it among the atoms, and another division would give other shares.", "caution": "Some of these results are doubtful; see the notes after them.", "zero_of_the_shifts": "The blank only adds HfO₂ to HfO₂, which should shift nothing, yet its vacuum step lies 0.26 ± 0.05 V from that of the stack with no layer, for an unknown cause. So the zero of these shifts is unsure by about that much, and those from the blank were mostly more negative than the measured ones.", "threshold_shift_of_all_cells_V": {"mean": -0.706, "standard_error": 0.099, "cells": 126, "mean_from_the_stack_with_no_layer": -0.432}, "r2SCAN": {"vacuum_step_hafnia_less_silica_eV": -1.148, "slab_gap_eV": 3.839, "highest_filled_state_shares": {"Si": 0.0, "O": 0.94, "Hf": 0.01, "P": 0.04, "Nd": 0.0}, "lowest_empty_state_shares": {"Si": 0.0, "O": 0.39, "Hf": 0.6, "P": 0.0, "Nd": 0.0}, "threshold_shift_V": -0.647, "largest_force_left_eV_per_angstrom": 0.064, "dopants": {"Nd": {"effective_coordination_number": 4.46, "oxygen_bond_angstrom": 2.335, "share_of_its_oxygens_on_Si": 0.5, "share_of_its_oxygens_on_Hf": 0.0}, "P": {"effective_coordination_number": 3.79, "oxygen_bond_angstrom": 1.535, "share_of_its_oxygens_on_Si": 0.05, "share_of_its_oxygens_on_Hf": 0.52}}, "Si_O_Si_bridges": 46, "oxygens_on_one_Si": 4, "O_O_bonds": 0}, "structure_from_the_learned_potentials": {"cell_angstrom": [10.5, 10.5, 30.0], "elements": "Si O O Si O O Si O O O O O O O O O O O Si Si O Si O O O O Si Si O O Si O O Si Si O Si O Si Si O O O O Si Si O O O O O O O Si Si O O O Si Si Si O O Si O O O Si O O O Si O O O O Hf O O O O Hf O O O O Hf O O O O O O Hf O Hf O O Hf O O O O Hf Hf Hf Hf Hf O Hf Hf Hf Hf O Hf Hf Hf O Hf O O O O Hf O Hf O O O O O O O O O O Hf O O Hf O Hf O O P O O O O O P O P Nd O P P O Nd O P O O O O O O O O O", "tags": "00100110100011011001000010011011101100100111100001101101110010010111010111121121111211222212122221221222112121112122112211122111221212221122211211111111111111111111111111", "positions_angstrom": [[9.808, 4.388, 5.957], [6.827, 3.411, 7.75], [9.974, 6.906, 11.875], [0.954, 9.727, 6.404], [6.502, 7.398, 5.408], [5.008, 6.637, 9.714], [3.013, 4.526, 9.172], [2.878, 5.903, 8.313], [8.499, 7.72, 9.766], [0.759, 0.532, 5.418], [5.803, 4.938, 5.96], [9.678, 7.114, 7.412], [5.557, 5.583, 12.124], [6.563, 0.558, 12.936], [9.866, 4.404, 7.571], [3.194, 8.387, 9.29], [4.685, 9.925, 10.805], [4.779, 7.23, 7.245], [6.358, 0.833, 6.392], [9.591, 1.53, 10.54], [8.28, 4.0, 5.562], [10.03, 7.358, 5.849], [0.396, 3.266, 5.464], [7.738, 0.859, 7.291], [6.426, 4.298, 10.041], [0.888, 8.255, 5.723], [6.811, 3.658, 6.154], [9.685, 8.093, 10.827], [3.812, 1.625, 11.8], [4.859, 0.7, 7.108], [10.49, 4.103, 9.017], [3.764, 7.507, 11.76], [6.495, 3.131, 12.336], [3.263, 0.778, 7.542], [5.797, 3.25, 9.004], [3.329, 4.97, 10.731], [3.914, 7.117, 8.588], [10.159, 9.804, 7.426], [7.381, 1.868, 12.776], [6.037, 6.415, 6.603], [4.265, 3.652, 8.569], [0.078, 4.276, 12.429], [5.656, 1.793, 9.744], [1.586, 3.773, 9.033], [4.407, 6.141, 11.144], [0.844, 1.93, 6.269], [7.196, 6.24, 7.762], [6.655, 10.052, 5.411], [10.175, 5.834, 5.282], [2.243, 9.582, 11.624], [10.158, 5.35, 9.977], [2.39, 1.992, 6.832], [0.468, 8.71, 9.954], [4.345, 1.025, 10.424], [7.415, 8.677, 5.805], [9.809, 9.409, 11.865], [9.695, 2.918, 9.789], [3.258, 0.922, 9.165], [9.21, 0.554, 7.938], [8.287, 7.394, 8.18], [0.73, 9.838, 11.125], [6.299, 2.237, 5.547], [8.869, 8.301, 5.161], [3.488, 8.831, 10.843], [10.222, 1.77, 7.469], [8.17, 5.082, 11.823], [8.771, 1.749, 11.91], [6.69, 4.543, 11.6], [7.6, 8.695, 7.448], [8.983, 0.444, 9.53], [2.43, 9.941, 7.072], [9.75, 5.336, 11.565], [1.075, 5.508, 18.968], [9.64, 0.189, 21.208], [10.059, 7.831, 17.87], [6.297, 8.953, 24.828], [7.956, 1.462, 20.677], [7.792, 8.35, 19.749], [2.799, 8.956, 24.83], [6.303, 2.671, 21.02], [5.219, 8.007, 20.017], [6.316, 9.55, 19.1], [1.542, 3.488, 15.092], [4.543, 6.55, 22.825], [6.952, 4.466, 15.193], [2.89, 0.112, 21.042], [4.542, 2.553, 24.402], [9.795, 6.514, 24.786], [1.045, 9.275, 23.016], [2.795, 3.701, 24.839], [7.688, 2.4, 16.6], [6.293, 1.26, 24.772], [9.952, 3.953, 17.166], [2.796, 10.39, 23.296], [1.038, 1.305, 22.817], [6.297, 10.391, 23.3], [4.541, 1.3, 22.816], [2.55, 5.161, 21.156], [9.796, 10.394, 23.302], [9.797, 8.958, 24.834], [10.093, 7.91, 20.6], [4.546, 9.273, 23.01], [8.046, 1.304, 22.82], [4.547, 7.807, 24.406], [0.986, 1.166, 20.755], [2.836, 9.719, 18.954], [1.043, 2.552, 24.406], [9.336, 2.292, 17.878], [6.29, 3.701, 24.829], [1.038, 6.501, 20.76], [9.791, 5.828, 17.84], [2.794, 4.254, 19.34], [8.048, 7.807, 24.407], [6.307, 0.152, 20.995], [6.294, 5.141, 23.305], [2.794, 5.142, 23.312], [8.264, 6.668, 20.778], [4.55, 0.318, 19.01], [1.046, 7.809, 24.411], [9.793, 1.262, 24.777], [8.154, 2.48, 14.183], [0.949, 10.134, 19.428], [9.852, 5.423, 21.252], [9.795, 5.144, 23.313], [8.049, 6.553, 22.824], [4.533, 1.634, 20.649], [6.39, 8.903, 17.223], [4.631, 3.307, 19.351], [8.046, 4.027, 23.019], [8.049, 9.276, 23.014], [2.707, 7.806, 20.112], [2.796, 6.514, 24.783], [8.033, 0.272, 18.958], [2.791, 1.259, 24.767], [1.044, 4.028, 23.024], [6.298, 6.511, 24.777], [9.597, 9.246, 19.111], [10.166, 2.216, 19.712], [4.541, 4.024, 23.014], [8.044, 2.555, 24.406], [9.793, 3.704, 24.839], [6.431, 4.242, 19.508], [2.496, 2.489, 20.293], [1.041, 6.555, 22.829], [0.872, 0.371, 16.509], [1.177, 1.888, 17.031], [7.864, 2.901, 19.151], [3.773, 8.139, 18.031], [5.775, 2.283, 14.969], [8.334, 6.109, 16.407], [6.377, 8.5, 15.692], [0.741, 0.438, 15.013], [6.908, 5.645, 16.308], [4.498, 0.571, 13.865], [8.319, 5.583, 19.096], [4.026, 7.344, 19.336], [2.307, 2.811, 16.221], [2.717, 3.77, 17.313], [0.311, 2.408, 13.521], [6.276, 5.0, 17.516], [7.085, 2.876, 15.317], [5.124, 9.086, 15.061], [10.017, 0.234, 17.258], [2.005, 10.013, 17.053], [6.026, 6.809, 15.779], [4.181, 5.858, 19.145], [7.672, 8.669, 15.034], [0.564, 0.991, 11.057], [3.292, 1.814, 15.697], [6.592, 5.452, 21.072]]}, "structure_after_r2SCAN": {"cell_angstrom": [10.5, 10.5, 30.0], "elements": "Si O O Si O O Si O O O O O O O O O O O Si Si O Si O O O O Si Si O O Si O O Si Si O Si O Si Si O O O O Si Si O O O O O O O Si Si O O O Si Si Si O O Si O O O Si O O O Si O O O O Hf O O O O Hf O O O O Hf O O O O O O Hf O Hf O O Hf O O O O Hf Hf Hf Hf Hf O Hf Hf Hf Hf O Hf Hf Hf O Hf O O O O Hf O Hf O O O O O O O O O O Hf O O Hf O Hf O O P O O O O O P O P Nd O P P O Nd O P O O O O O O O O O", "tags": "00100110100011011001000010011011101100100111100001101101110010010111010111121121111211222212122221221222112121112122112211122111221212221122211211111111111111111111111111", "positions_angstrom": [[9.808, 4.388, 5.957], [6.827, 3.411, 7.75], [10.027, 6.962, 11.851], [0.954, 9.727, 6.404], [6.502, 7.398, 5.408], [5.003, 6.618, 9.708], [3.016, 4.526, 9.17], [2.878, 5.903, 8.313], [8.516, 7.744, 9.758], [0.759, 0.532, 5.418], [5.803, 4.938, 5.96], [9.678, 7.114, 7.412], [5.572, 5.571, 12.117], [6.713, 0.603, 12.945], [9.866, 4.404, 7.571], [3.207, 8.388, 9.287], [4.723, 9.902, 10.767], [4.779, 7.23, 7.245], [6.358, 0.833, 6.392], [9.656, 1.554, 10.518], [8.28, 4.0, 5.562], [10.03, 7.358, 5.849], [0.396, 3.266, 5.464], [7.738, 0.859, 7.291], [6.428, 4.293, 10.037], [0.888, 8.255, 5.723], [6.811, 3.658, 6.154], [9.717, 8.134, 10.796], [3.892, 1.578, 11.828], [4.859, 0.7, 7.108], [10.506, 4.13, 9.013], [3.773, 7.496, 11.752], [6.625, 3.157, 12.333], [3.263, 0.778, 7.542], [5.797, 3.247, 9.003], [3.333, 4.958, 10.732], [3.914, 7.117, 8.588], [10.159, 9.804, 7.426], [7.528, 1.912, 12.786], [6.037, 6.415, 6.603], [4.265, 3.652, 8.569], [0.112, 4.341, 12.378], [5.672, 1.787, 9.733], [1.592, 3.772, 9.026], [4.415, 6.126, 11.146], [0.844, 1.93, 6.269], [7.196, 6.24, 7.762], [6.655, 10.052, 5.411], [10.175, 5.834, 5.282], [2.267, 9.573, 11.599], [10.193, 5.401, 9.942], [2.39, 1.992, 6.832], [0.496, 8.734, 9.907], [4.381, 1.001, 10.423], [7.415, 8.677, 5.805], [9.85, 9.458, 11.819], [9.708, 2.954, 9.792], [3.275, 0.92, 9.17], [9.21, 0.554, 7.938], [8.287, 7.394, 8.18], [0.774, 9.858, 11.078], [6.299, 2.237, 5.547], [8.869, 8.301, 5.161], [3.518, 8.822, 10.838], [10.222, 1.77, 7.469], [8.194, 5.175, 11.755], [8.917, 1.767, 11.932], [6.734, 4.57, 11.582], [7.6, 8.695, 7.448], [8.99, 0.477, 9.532], [2.43, 9.941, 7.072], [9.782, 5.398, 11.531], [1.278, 5.628, 18.889], [9.858, 0.281, 21.142], [10.27, 7.971, 17.801], [6.515, 9.059, 24.764], [8.174, 1.583, 20.625], [7.996, 8.475, 19.701], [3.017, 9.062, 24.765], [6.502, 2.78, 20.957], [5.388, 8.137, 19.884], [6.538, 9.679, 19.048], [1.592, 3.603, 15.011], [4.762, 6.656, 22.761], [7.101, 4.566, 15.125], [3.103, 0.221, 20.981], [4.76, 2.659, 24.337], [10.014, 6.62, 24.722], [1.264, 9.381, 22.952], [3.014, 3.807, 24.775], [7.894, 2.562, 16.586], [6.511, 1.366, 24.708], [10.163, 4.065, 17.149], [3.014, 10.496, 23.232], [1.256, 1.411, 22.752], [6.516, 10.497, 23.235], [4.76, 1.406, 22.752], [2.754, 5.237, 21.07], [10.015, 10.501, 23.238], [10.015, 9.064, 24.77], [10.309, 8.004, 20.527], [4.765, 9.379, 22.946], [8.264, 1.41, 22.756], [4.766, 7.913, 24.342], [1.204, 1.261, 20.695], [3.045, 9.832, 18.862], [1.261, 2.659, 24.342], [9.552, 2.409, 17.854], [6.509, 3.807, 24.765], [1.245, 6.584, 20.693], [10.002, 5.968, 17.745], [2.995, 4.358, 19.243], [8.267, 7.913, 24.343], [6.516, 0.267, 20.933], [6.512, 5.247, 23.241], [3.012, 5.248, 23.248], [8.487, 6.781, 20.714], [4.755, 0.426, 18.939], [1.264, 7.915, 24.347], [10.012, 1.368, 24.713], [8.324, 2.564, 14.162], [1.17, 10.244, 19.352], [10.065, 5.517, 21.188], [10.014, 5.25, 23.248], [8.267, 6.659, 22.76], [4.739, 1.743, 20.579], [6.532, 8.996, 17.181], [4.836, 3.42, 19.285], [8.265, 4.133, 22.955], [8.268, 9.382, 22.95], [2.9, 7.906, 20.05], [3.014, 6.62, 24.718], [8.243, 0.404, 18.894], [3.01, 1.365, 24.703], [1.263, 4.134, 22.96], [6.517, 6.617, 24.713], [9.808, 9.36, 19.06], [10.371, 2.322, 19.682], [4.759, 4.13, 22.95], [8.262, 2.661, 24.342], [10.011, 3.81, 24.774], [6.636, 4.354, 19.452], [2.698, 2.578, 20.172], [1.26, 6.662, 22.764], [1.058, 0.509, 16.44], [1.382, 2.013, 16.971], [8.091, 3.038, 19.124], [3.882, 8.21, 17.925], [5.969, 2.347, 14.99], [8.529, 6.198, 16.313], [6.537, 8.618, 15.649], [0.885, 0.596, 14.948], [7.094, 5.756, 16.234], [4.693, 0.702, 13.907], [8.554, 5.73, 19.018], [4.193, 7.451, 19.235], [2.44, 2.964, 16.102], [2.9, 3.916, 17.18], [0.397, 2.489, 13.465], [6.484, 5.122, 17.46], [7.268, 2.985, 15.3], [5.282, 9.208, 15.024], [10.219, 0.362, 17.208], [2.2, 10.147, 16.953], [6.206, 6.916, 15.705], [4.371, 5.966, 19.06], [7.834, 8.811, 15.009], [0.645, 1.008, 10.975], [3.422, 1.993, 15.524], [6.813, 5.565, 21.003]]}, "notes_on_the_results": {"known_limit": "Where our DFT code holds a lanthanide's 4f shell in the core, it uses pslibrary's PAW files with an added f projector. That projector was set by agreement with VASP, so a repeat in VASP isn't wholly independent. "}, "run_times": ["melt and quench of 2 cells with the learned potential PET-MAD, 64 runs (170 atoms): 2,519 to 5,143 s each on 4 vCPUs (AMD EPYC, Intel Xeon).", "r²SCAN relaxation in our DFT code, 127 runs (170 atoms): 147 to 1,183 s each on 16 vCPUs (AMD EPYC, Intel Xeon).", "HSE06 single point in our DFT code, 4 runs (170 atoms): 701 to 963 s each on 16 vCPUs (Intel Xeon).", "r²SCAN relaxation in our DFT code (170 atoms): 905 s on 16 vCPUs (Intel Xeon)."]}